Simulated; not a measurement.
{"formula": "Ba2MnAs2", "space_group": "Ibam", "property": "effective masses", "method": {"name": "r²SCAN+rVV10 without spin–orbit coupling or phonons, as the bare bands' conductivity masses, averaged over each edge's carriers at 300 K", "program": "The DFT code and BoltzTraP2 26.3.1", "known_error": "We have no test on magnets, whose masses depend strongly on the functional."}, "notes": ["A carrier's mass is the harmonic mean over directions.", "The distance to the next band is the least at one k-point, among the states within 0.1 eV of the edge.", "The moments are held in their order, which a real crystal may have lost at 300 K. Another order, even of nearly the same energy, can halve or double a heavy mass.", "The remaining notes are on the crystal's structure and ground state.", "Without a U, the gap in r²SCAN+rVV10 of a compound with moments on an open d shell can be several times too narrow.", "r²SCAN+rVV10 can choose the wrong magnetic order, or give one to a crystal that really has none."], "values": {"electron_mass_mₑ": 0.45, "electron_masses_by_direction_mₑ": {"along c": 0.24, "along b": 0.81, "along a": 0.86}, "electron_density_of_states_mass_mₑ": 0.53, "effective_density_of_conduction_states_at_300_K_per_cm3": 9.6e+18, "distance_to_the_next_conduction_band_of_its_spin_eV": 0.12, "hole_mass_mₑ": 1.0, "hole_masses_by_direction_mₑ": {"along c": 0.78, "along a": 1.1, "along b": 1.5}, "hole_density_of_states_mass_mₑ": 1.6, "effective_density_of_valence_states_at_300_K_per_cm3": 5.3e+19, "distance_to_the_next_valence_band_of_its_spin_eV": 0.02}, "structure": {"cell": {"a": 6.999, "b": 13.451, "c": 6.474}, "sites": [["Ba", "8j", 0.1846, 0.3579, 0], ["Mn", "4a", 0, 0, 0.25], ["As", "8j", 0.2025, 0.1069, 0]], "relaxed_in": "r²SCAN+rVV10", "starting_structure": "a calculated one from the Alexandria database"}, "ground_state": {"method": "r²SCAN+rVV10", "program": "dft", "energy_above_hull_meV_per_atom": 0, "magnetic_order": "antiferromagnetic"}, "notes_on_the_results": {"notes": ["The magnetic cell is twice as large as the crystal's primitive cell. That folds the bands, so the next band can be the same one, brought from another wavevector."]}, "run_times": {"this_property": ["r²SCAN+rVV10 single point with band energies, 6 runs (20 atoms, 72 k-points, spin-polarised): from 38 s (bands at 32 k-points) to 2.3 min (bands at 320 k-points) on 16 vCPUs (AMD EPYC), summing to 11 min.", "BoltzTraP2, band interpolation and Boltzmann transport (20 atoms, 18 bands, 640 irreducible k-points): 18 s on 4 vCPUs (Intel Xeon).", "Together these used 2.9 vCPU-hours."]}}